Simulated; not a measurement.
{"guest": "N", "face": "Pt(111)", "about": "N on the face and between the atoms under it. That bears on whether it gathers at the face of a growing film of Pt, or is buried in it.", "coverage": "1 N atom in the cell, or 2.1 on each nm²", "method": "Plane-wave PAW DFT in VASP 6.6.1, with its usual datasets at 450 eV. rev-vdW-DF2 made the structures, from the proposals of the learned potential PET-MAD. RPBE, BEEF-vdW and r²SCAN+rVV10 are single points on those, with all lengths scaled to each one's own lattice. The face is an ideal one, in a small cell with no other defect, and energies are electronic unless they say otherwise. The slab is Pt42, 11.4 Å thick with its lowest 14 atoms held, in a cell of 0.47 nm² by 24.9 Å. Its k-mesh is 3×3 for structures and 5×5 for energies, which are extrapolated from a Gaussian smearing of 0.2 eV, and have a dipole correction. The slab's runs have no spin, and each state was tested for a magnet from one start in rev-vdW-DF2. Against rev-vdW-DF2's, lengths are +1.0% in RPBE, +1.1% in BEEF-vdW, -0.4% in r²SCAN+rVV10. A depth is measured from the surface that a ball of radius 4 Å traces as it rolls over the film's nuclei. An atom is on the face where that is negative, shallow down to 2.15 Å, and deep from there to 4.3 Å.", "search": "PET-MAD relaxed 79 starts of the atom, on the face and under it, and found 9 minima that leave the other atoms on their sites. DFT relaxed the lowest few of each zone, and also started in up to three shallow holes where PET-MAD has no minimum. A zone's state is the lowest that ended there. Any structure in which whole planes of the film had slid was set aside, even if lower, since these values are for the unfaulted film. PET-MAD then tried 10 bands between near minima, and 48 pushes of the atom. A top is the highest saddle that DFT converged on the lowest route that was found between two states, and was followed down on both sides. A route may begin at any site on the face whose depth is less than −0.8 Å, since moves along the face are taken to be easier. A lower state or route may exist, and a hop this near the face needn't have the bulk's barrier.", "known_errors": ["Our check against measurements, mostly quoted ones, had only lone atoms in pure metals, with no halogen and only two on a lattice site. It added the interstitials' zero-point energies. For the deepest H's energy against the enthalpy of solution in the bulk, in 14 cases (H), rev-vdW-DF2 was off by a mean 0.11 eV (24% of their mean size), and by 21% in the changes between them, which met our mark. The first figure is 42% in RPBE, 52% in BEEF-vdW and 23% in r²SCAN+rVV10. For the face's state against the deepest, beside the enthalpy of segregation, in 15 cases (C, S, Si and H), rev-vdW-DF2 was off by a mean 0.29 eV (23% of their mean size), and by 56% in the changes between them, which missed our mark. The first figure is 25% in RPBE, 25% in BEEF-vdW and 30% in r²SCAN+rVV10. Those on a lattice site were off by 0.70 eV (50%) and 0.75 eV (79%), against measurements that we had marked beforehand as weak.", "For the barriers against measured ones, most of which are of diffusion in the bulk and were set beside the inner hop's, in 15 cases (C, H, N and O), rev-vdW-DF2 was off by a mean 0.24 eV (18% of their mean size), and by 34% in the changes between them, which missed our mark. The first figure is 17% in RPBE, 19% in BEEF-vdW and 19% in r²SCAN+rVV10.", "In random samples, the differences between a case's states and tops moved by a mean 0.01 eV (1% of their mean size) and at most 0.10 eV, in 174 cases, with two more k-points each way in rev-vdW-DF2. Lone atoms' formation energies then moved by a mean 0.01 eV (1% of their mean size) and at most 0.14 eV, in 171 cases. The Bader charges' grid wasn't tested.", "Our DFT code, a second code with its own datasets, differed on the energies between states and tops by a mean 0.02 eV (1% of their mean size) and at most 0.14 eV, in 122 cases, and in r²SCAN+rVV10 by a mean 0.02 eV (1% of their mean size) and at most 0.15 eV, in 122 cases. It didn't repeat the formation energies.", "On lattice sites, a larger slab moved those differences in rev-vdW-DF2 by a mean 0.11 eV (13% of their mean size) and at most 0.53 eV, in 18 cases, and the formation energies by a mean 0.09 eV (5% of their mean size) and at most 0.59 eV, in 20 cases.", "Between the atoms, a larger slab moved those differences in rev-vdW-DF2 by a mean 0.08 eV (4% of their mean size) and at most 0.37 eV, in 9 cases, and the formation energies by a mean 0.05 eV (4% of their mean size) and at most 0.20 eV, in 9 cases.", "With three times the starts, on the same potential, 1 of 119 states and 1 of 15 tops were new or over 0.05 eV lower."], "states": {"on the face": {"formation_energy_eV": {"from": "NH3 less 3/2 H2, in the gas", "rev-vdW-DF2": 1.01, "RPBE": 1.32, "BEEF-vdW": 1.17, "r²SCAN+rVV10": 1.08, "range": "0.31 eV, 27% of their mean size", "signs": "agree"}, "in_rev-vdW-DF2": {"depth_Å": -1.32, "height_over_the_clean_face's_outermost_atoms_Å": 1.1, "nearest_neighbours_Å": {"Pt": [1.95, 1.95, 1.95]}, "bader_charge_e": -0.55, "largest_move_of_a_film_atom_Å": 0.14, "strain_energy_of_the_film_without_its_guests_on_the_structures_mesh_eV": 0.22, "wavenumbers_cm-1": "482 495 498", "it_and_its_neighbours_Å": "N 0.00 0.00 1.10; Pt -1.65 0.33 0.11; Pt 1.11 1.26 0.11; Pt 0.54 -1.59 0.11"}}, "shallow": {"formation_energy_eV": {"from": "NH3 less 3/2 H2, in the gas", "rev-vdW-DF2": 1.69, "RPBE": 2.04, "BEEF-vdW": 1.83, "r²SCAN+rVV10": 1.73, "range": "0.35 eV, 19% of their mean size", "signs": "agree"}, "energy_over_that_on_the_face_eV": {"rev-vdW-DF2": 0.68, "RPBE": 0.72, "BEEF-vdW": 0.66, "r²SCAN+rVV10": 0.64, "range": "0.08 eV, 12% of their mean size", "signs": "agree"}, "in_rev-vdW-DF2": {"depth_Å": 0.05, "height_over_the_clean_face's_outermost_atoms_Å": -0.26, "nearest_neighbours_Å": {"Pt": [1.92, 1.92, 1.92, 2.02]}, "bader_charge_e": -0.64, "largest_move_of_a_film_atom_Å": 0.34, "strain_energy_of_the_film_without_its_guests_on_the_structures_mesh_eV": 1.02, "wavenumbers_cm-1": "450 652 653", "it_and_its_neighbours_Å": "N 0.00 0.00 -0.26; Pt -0.62 1.76 0.21; Pt -1.21 -1.42 0.21; Pt 1.83 -0.34 0.21; Pt 0.00 0.00 -2.28"}}, "deep": {"formation_energy_eV": {"from": "NH3 less 3/2 H2, in the gas", "rev-vdW-DF2": 2.64, "RPBE": 2.97, "BEEF-vdW": 2.7, "r²SCAN+rVV10": 2.71, "range": "0.33 eV, 12% of their mean size", "signs": "agree"}, "energy_over_that_on_the_face_eV": {"rev-vdW-DF2": 1.63, "RPBE": 1.65, "BEEF-vdW": 1.53, "r²SCAN+rVV10": 1.62, "range": "0.12 eV, 7% of their mean size", "signs": "agree"}, "in_rev-vdW-DF2": {"depth_Å": 2.68, "height_over_the_clean_face's_outermost_atoms_Å": -2.82, "nearest_neighbours_Å": {"Pt": [1.93, 1.93, 1.93, 1.94]}, "bader_charge_e": -0.62, "largest_move_of_a_film_atom_Å": 0.27, "strain_energy_of_the_film_without_its_guests_on_the_structures_mesh_eV": 1.09, "wavenumbers_cm-1": "648 650 661", "it_and_its_neighbours_Å": "N 0.00 0.00 -2.82; Pt -0.58 1.69 -2.10; Pt -1.18 -1.35 -2.10; Pt 1.76 -0.34 -2.10; Pt 0.00 0.00 -4.75"}}}, "barriers": {"rates": "By transition-state theory for one atom, at kT/h over the highest in free energy of the top and the two states, with no tunnelling or count of equivalent paths. Only that atom vibrates, harmonically and as in rev-vdW-DF2, with modes under 50 cm⁻¹ raised to that. At a top it has the two modes across its own motion.", "°C": [200, 300, 400], "from the face to the shallow state": {"route": "PET-MAD's route has 1 saddle.", "inward": {"barrier_eV": {"rev-vdW-DF2": 0.86, "RPBE": 0.86, "BEEF-vdW": 0.83, "r²SCAN+rVV10": 0.87, "range": "0.04 eV, 5% of their mean size"}, "rev-vdW-DF2_zero_point_change_to_the_top_eV": -0.01, "rev-vdW-DF2_prefactor_at_300_°C_per_s": "6.2e+12", "log10_rate_constant_per_s": {"rev-vdW-DF2": [3.6, 5.2, 6.4], "RPBE": [3.7, 5.3, 6.4], "BEEF-vdW": [4.0, 5.5, 6.6], "r²SCAN+rVV10": [3.5, 5.2, 6.3], "range": [0.5, 0.3, 0.3]}}, "outward": {"barrier_eV": {"rev-vdW-DF2": 0.18, "RPBE": 0.14, "BEEF-vdW": 0.17, "r²SCAN+rVV10": 0.23, "range": "0.09 eV, 50% of their mean size"}, "rev-vdW-DF2_zero_point_change_to_the_top_eV": -0.02, "rev-vdW-DF2_prefactor_at_300_°C_per_s": "7.7e+12", "log10_rate_constant_per_s": {"rev-vdW-DF2": [11.1, 11.5, 11.7], "RPBE": [11.6, 11.9, 12.0], "BEEF-vdW": [11.3, 11.6, 11.8], "r²SCAN+rVV10": [10.6, 11.1, 11.4], "range": [1.0, 0.8, 0.6]}}, "top_in_rev-vdW-DF2": {"depth_Å": -0.45, "height_over_the_clean_face's_outermost_atoms_Å": 0.23, "nearest_neighbours_Å": {"Pt": [1.89, 1.89, 1.89]}, "bader_charge_e": -0.64, "largest_move_of_a_film_atom_Å": 0.36, "strain_energy_of_the_film_without_its_guests_on_the_structures_mesh_eV": 1.09, "wavenumbers_cm-1": "693 697", "it_and_its_neighbours_Å": "N 0.00 0.00 0.23; Pt 1.86 -0.34 0.21; Pt -0.63 1.78 0.21; Pt -1.23 -1.44 0.21"}, "minima_on_its_two_sides_in_rev-vdW-DF2": {"outer": {"is": "on the face", "depth_Å": -1.34, "eV_against_the_top_on_the_structures_mesh": -0.74}, "inner": {"is": "shallow", "depth_Å": 0.05, "eV_against_the_top_on_the_structures_mesh": -0.16}}}, "from the shallow state to the deep state": "Unknown, which doesn't show that it's high. On DFT's path whole planes of the film slid sideways."}, "run_times": ["rev-vdW-DF2 single points on a crystal at several volumes in VASP (1 atoms): 353 s on 16 vCPUs (Intel Xeon).", "RPBE single points on a crystal at several volumes in VASP (1 atoms): 21 s on 16 vCPUs (AMD EPYC).", "BEEF-vdW single points on a crystal at several volumes in VASP (1 atoms): 467 s on 16 vCPUs (AMD EPYC).", "r²SCAN+rVV10 single points on a crystal at several volumes in VASP (1 atoms): 132 s on 16 vCPUs (AMD EPYC).", "a search with the learned potential PET-MAD, 5 runs (42 to 43 atoms): 15 to 1,745 s each on 16 vCPUs (AMD EPYC, Intel Xeon).", "rev-vdW-DF2 relaxation of a slab in VASP, with the learned potential PET-MAD choosing the steps, 9 runs (42 to 43 atoms): 275 to 1,140 s each on 16 vCPUs (AMD EPYC, Intel Xeon).", "rev-vdW-DF2 single point on a slab in VASP, with Bader's charges by critic2, 6 runs (42 to 43 atoms): 278 to 434 s each on 16 vCPUs (AMD EPYC, Intel Xeon).", "RPBE, BEEF-vdW and r²SCAN+rVV10 single points on a slab in VASP, 5 runs (42 to 43 atoms): 1,843 to 3,040 s each on 16 vCPUs (AMD EPYC, Intel Xeon).", "rev-vdW-DF2 test for spin in VASP (42 atoms): 726 s on 16 vCPUs (Intel Xeon).", "rev-vdW-DF2 test for spin, force constants of a guest, and single point without it in VASP, 4 runs (43 atoms): 1,609 to 2,134 s each on 16 vCPUs (AMD EPYC, Intel Xeon).", "rev-vdW-DF2 search for a saddle in VASP, with the learned potential PET-MAD choosing the steps (43 atoms): 1,246 s on 16 vCPUs (Intel Xeon).", "rev-vdW-DF2 relaxations from a saddle's two sides in VASP, with the learned potential PET-MAD choosing the steps (43 atoms): 959 s on 16 vCPUs (AMD EPYC).", "rev-vdW-DF2 band between two minima in VASP, with the learned potential PET-MAD choosing the steps (43 atoms): 8,640 s on 32 vCPUs (AMD EPYC).", "rev-vdW-DF2 relaxation of a molecule, and its single points in four functionals, in VASP, 2 runs (2 to 4 atoms): 132 to 197 s each on 16 vCPUs (AMD EPYC, Intel Xeon)."]}